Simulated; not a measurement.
{"formula": "AgCuPO4", "space_group": "P2_1/c", "property": "magnetic ordering temperature, exchange couplings and magnons", "method": {"name": "r²SCAN fit to collinear orders' energies, with a classical Monte Carlo", "program": "The DFT code and UppASD 6.0.2", "known_error": "Our tests had too few crystals with such spins to give its error."}, "notes": ["The couplings are from the energies of collinear orders, with the relaxed crystal held. 17 runs were made, in cells of up to 56 atoms. The k-meshes have 16 to 32 points.", "The magnons are from linear spin-wave theory without anisotropy.", "This fit gave KCuF₃ five times its measured temperature, so with spins on Cu its temperatures may be far too high.", "The Curie–Weiss temperature is much rougher than an ordering temperature, and can have the wrong sign where couplings compete.", "A coupling's neighbours are the number of such pairs that an atom of its first site has, on average.", "With the same couplings, quantum spins S would have mean-field and Curie–Weiss temperatures (S + 1)/S times as large as these classical ones.", "The remaining notes are on the crystal's structure and ground state.", "r²SCAN binds monovalent Cu in oxides too weakly against divalent Cu and the metal, by about 0.1 eV for each Cu atom in our test against measurement. So it makes Cu₂O unstable against CuO and Cu, though the real one is stable.", "r²SCAN can choose the wrong magnetic order, or give one to a crystal that really has none."], "caution": "Some of these results are doubtful; see the notes after them.", "values": {"neel_temperature_K": 15, "mean_field_temperature_K": 60, "curie_weiss_temperature_K": -47, "model_keeps_the_order": true, "magnon_bandwidth_meV": 27, "fastest_magnon_speed_km_per_s": 11, "slowest_magnon_speed_km_per_s": 2.1, "mean_spins_with_what_they_induce_μB": {"Cu": 1.0}, "chief_couplings": [{"pair": "Cu–Cu", "distance_Å": 3.03, "neighbours": 1, "spins": "opposed", "J_meV": -11.2}, {"pair": "Cu–Cu", "distance_Å": 3.47, "neighbours": 2, "spins": "opposed", "J_meV": 0.06}, {"pair": "Cu–Cu", "distance_Å": 4.04, "neighbours": 2, "spins": "parallel", "J_meV": 0.37}, {"pair": "Cu–Cu", "distance_Å": 5.04, "neighbours": 1, "spins": "opposed", "J_meV": -2.9}, {"pair": "Cu–Cu", "distance_Å": 5.6, "neighbours": 2, "spins": "parallel", "J_meV": 0.37}, {"pair": "Cu–Cu", "distance_Å": 5.6, "neighbours": 3, "spins": "33% opposed", "J_meV": 0.09}, {"pair": "Cu–Cu", "distance_Å": 6.58, "neighbours": 1, "spins": "opposed", "J_meV": -0.06}]}, "structure": {"cell": {"a": 7.865, "b": 5.594, "c": 7.535, "beta": 98.68}, "sites": [["Ag", "4e", 0.0688, 0.1195, 0.3071], ["Cu", "4e", 0.4076, 0.1203, 0.6384], ["P", "4e", 0.2754, 0.6172, 0.4912], ["O", "4e", 0.1053, 0.7473, 0.4892], ["O", "4e", 0.2723, 0.0143, 0.8123], ["O", "4e", 0.3109, 0.0592, 0.1519], ["O", "4e", 0.4274, 0.6965, 0.0192]], "relaxed_in": "r²SCAN", "starting_structure": "a measured one from the Crystallography Open Database"}, "ground_state": {"method": "r²SCAN", "program": "dft", "energy_above_hull_meV_per_atom": 3, "magnetic_order": "antiferromagnetic"}, "notes_on_the_results": {"notes": ["They are fitted to E = −Σ J e·e over pairs of unit vectors, so a positive J favours parallel spins. There are 8 couplings, out to 6.6 Å, which take in those of longer bonds. The fit misses the energies by 0.01 meV per spin, where those energies span 16 meV per spin.", "All of one atom's couplings add up to: Cu +15.6 meV. In such a sum each counts as positive where it favours this order. In the model, parallel spins lie 14 meV per spin above this order, with the structure held.", "In the model this order is stable against every small turn, so no spiral, canting or other order lies lower.", "In one direction its order has next to no stiffness, since its layers or chains are hardly coupled or since couplings cancel, and a lone layer or chain of such spins never quite orders. So the Monte Carlo's figure is only an estimate: the temperature at which the order spreads across the finite sample that was simulated, or across one of its layers. Whether and where the real crystal orders would depend on its anisotropy and on quantum fluctuations, which are left out.", "The remaining notes are on the crystal's structure and ground state.", "Without a U, the gap in r²SCAN of a compound with moments on an open d shell can be several times too narrow."]}, "run_times": {"this_property": ["r²SCAN single point, 17 runs (spin-polarised): from 8 s (28 atoms, 32 k-points) to 34 s (56 atoms, 18 k-points) on 16 vCPUs (AMD EPYC), summing to 6.1 min.", "UppASD, classical Heisenberg Monte Carlo temperature scan with the model's ground state and spin waves (4 spins and 24 couplings per cell, supercells of some thousands of spins): 33 s on 16 vCPUs (AMD EPYC).", "Together these used 1.8 vCPU-hours."]}}